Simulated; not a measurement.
{"series": "The ions of TiFₙCl2, in the gas", "what_changes": "the number of F ligands, n", "about": "These values are gathered from the members' own records, and the series may have further members that aren't given here. A pair of members is compared in the methods that have both. The methods disagree on it if two put it in opposite orders, each by more than any stated margin, and it's otherwise too close to tell if one is within that margin. Signs are counted likewise. A percentage is null where the mean size is within the margin. Agreement between methods doesn't show that they're right.", "quantities": [{"quantity": "the vertical ionisation energy, in eV", "methods_and_checks": ["Single points in PySCF, in a triple-zeta basis with diffuse functions (quadruple zeta for CCSD(T)), on ωB97X-D3(BJ) structures, with a shared spin–orbit shift and, unless the value is vertical, zero-point energy. A member may never have been made. The check that follows covers only the members that are marked as within it. On 24 measured vertical ionisation energies of transition metals' compounds (d⁰ and d¹⁰ halides and oxides, metallocenes and two carbonyls), ωB97M-V is off by a mean of 0.22 eV (2.3%), which passes the limit of 5% that was set beforehand, as do its trends."], "members": [{"member": "TiFCl2", "note": "It's within the check. CCSD(T) is unsure, since its triples move it by 0.78 eV for this value.", "ωB97M-V": 9.59, "PBE0-D3(BJ)": 9.41, "r²SCAN-D4": 9.04, "B2GP-PLYP-D3(BJ)": 9.22, "CCSD(T)": 9.33}, {"member": "TiF2Cl2", "note": "It's within the check.", "ωB97M-V": 12.25, "PBE0-D3(BJ)": 11.98, "r²SCAN-D4": 11.81, "B2GP-PLYP-D3(BJ)": 12.19, "CCSD(T)": 12.27}], "agreement": {"margin": 0.05, "all methods": {"on_each_member's_sign": {"agree": 2, "disagree": 0}, "on_each_pair's_order": {"agree": 1, "disagree": 0}}, "PBE0-D3(BJ) against ωB97M-V": {"on_each_member's_sign": {"agree": 2, "disagree": 0}, "on_each_pair's_order": {"agree": 1, "disagree": 0}, "mean_difference": -0.225, "mean_absolute_difference_as_percent_of_the_mean_size": 2.1, "mean_absolute_difference_in_changes_between_members_as_percent_of_their_mean_size": 3.4}, "r²SCAN-D4 against ωB97M-V": {"on_each_member's_sign": {"agree": 2, "disagree": 0}, "on_each_pair's_order": {"agree": 1, "disagree": 0}, "mean_difference": -0.495, "mean_absolute_difference_as_percent_of_the_mean_size": 4.5, "mean_absolute_difference_in_changes_between_members_as_percent_of_their_mean_size": 4.1}, "B2GP-PLYP-D3(BJ) against ωB97M-V": {"on_each_member's_sign": {"agree": 2, "disagree": 0}, "on_each_pair's_order": {"agree": 1, "disagree": 0}, "mean_difference": -0.215, "mean_absolute_difference_as_percent_of_the_mean_size": 2.0, "mean_absolute_difference_in_changes_between_members_as_percent_of_their_mean_size": 11.7}, "CCSD(T) against ωB97M-V": {"on_each_member's_sign": {"agree": 2, "disagree": 0}, "on_each_pair's_order": {"agree": 1, "disagree": 0}, "mean_difference": -0.12, "mean_absolute_difference_as_percent_of_the_mean_size": 1.3, "mean_absolute_difference_in_changes_between_members_as_percent_of_their_mean_size": 10.5}}}, {"quantity": "the adiabatic ionisation energy, in eV", "methods_and_checks": ["Single points in PySCF, in a triple-zeta basis with diffuse functions (quadruple zeta for CCSD(T)), on ωB97X-D3(BJ) structures, with a shared spin–orbit shift and, unless the value is vertical, zero-point energy. A member may never have been made. Each ion has the lowest form that any start reached. Other isomers weren't searched for, and may lie lower. The check that follows covers only the members that are marked as within it. On 23 measured adiabatic ionisation energies of transition metals' compounds (small oxides, carbonyls, Cp compounds and three monofluorides), ωB97M-V is off by a mean of 0.22 eV (2.9%), which passes the limit of 5% that was set beforehand, as do its trends."], "members": [{"member": "TiFCl2", "note": "CCSD(T) is unsure, since its triples move it by 0.67 eV for this value.", "ωB97M-V": 9.3, "PBE0-D3(BJ)": 9.12, "r²SCAN-D4": 8.8, "B2GP-PLYP-D3(BJ)": 8.99, "CCSD(T)": 9.06}, {"member": "TiF2Cl2", "ωB97M-V": 11.59, "PBE0-D3(BJ)": 11.43, "r²SCAN-D4": 11.4, "B2GP-PLYP-D3(BJ)": 11.61, "CCSD(T)": 11.7}], "agreement": {"margin": 0.05, "all methods": {"on_each_member's_sign": {"agree": 2, "disagree": 0}, "on_each_pair's_order": {"agree": 1, "disagree": 0}}, "PBE0-D3(BJ) against ωB97M-V": {"on_each_member's_sign": {"agree": 2, "disagree": 0}, "on_each_pair's_order": {"agree": 1, "disagree": 0}, "mean_difference": -0.17, "mean_absolute_difference_as_percent_of_the_mean_size": 1.6, "mean_absolute_difference_in_changes_between_members_as_percent_of_their_mean_size": 0.9}, "r²SCAN-D4 against ωB97M-V": {"on_each_member's_sign": {"agree": 2, "disagree": 0}, "on_each_pair's_order": {"agree": 1, "disagree": 0}, "mean_difference": -0.345, "mean_absolute_difference_as_percent_of_the_mean_size": 3.3, "mean_absolute_difference_in_changes_between_members_as_percent_of_their_mean_size": 13.5}, "B2GP-PLYP-D3(BJ) against ωB97M-V": {"on_each_member's_sign": {"agree": 2, "disagree": 0}, "on_each_pair's_order": {"agree": 1, "disagree": 0}, "mean_difference": -0.145, "mean_absolute_difference_as_percent_of_the_mean_size": 1.6, "mean_absolute_difference_in_changes_between_members_as_percent_of_their_mean_size": 14.4}, "CCSD(T) against ωB97M-V": {"on_each_member's_sign": {"agree": 2, "disagree": 0}, "on_each_pair's_order": {"agree": 1, "disagree": 0}, "mean_difference": -0.065, "mean_absolute_difference_as_percent_of_the_mean_size": 1.7, "mean_absolute_difference_in_changes_between_members_as_percent_of_their_mean_size": 15.3}}}, {"quantity": "the adiabatic electron affinity, in eV", "methods_and_checks": ["Single points in PySCF, in a triple-zeta basis with diffuse functions (quadruple zeta for CCSD(T)), on ωB97X-D3(BJ) structures, with a shared spin–orbit shift and, unless the value is vertical, zero-point energy. A member may never have been made. Each ion has the lowest form that any start reached. Other isomers weren't searched for, and may lie lower. The check that follows covers only the members that are marked as within it. On 36 measured adiabatic electron affinities of transition metals' compounds (mostly oxides and carbonyls, with only two halides), ωB97M-V is off by a mean of 0.20 eV (9.8%), which passes the limit of 12% that was set beforehand, as do its trends."], "members": [{"member": "TiFCl2", "ωB97M-V": 1.84, "PBE0-D3(BJ)": 1.75, "r²SCAN-D4": 1.57, "B2GP-PLYP-D3(BJ)": 1.72, "CCSD(T)": 1.68}, {"member": "TiF2Cl2", "ωB97M-V": 2.67, "PBE0-D3(BJ)": 2.42, "r²SCAN-D4": 2.0, "B2GP-PLYP-D3(BJ)": 2.39, "CCSD(T)": 2.43}], "agreement": {"margin": 0.05, "all methods": {"on_each_member's_sign": {"agree": 2, "disagree": 0}, "on_each_pair's_order": {"agree": 1, "disagree": 0}}, "PBE0-D3(BJ) against ωB97M-V": {"on_each_member's_sign": {"agree": 2, "disagree": 0}, "on_each_pair's_order": {"agree": 1, "disagree": 0}, "mean_difference": -0.17, "mean_absolute_difference_as_percent_of_the_mean_size": 7.5, "mean_absolute_difference_in_changes_between_members_as_percent_of_their_mean_size": 19.3}, "r²SCAN-D4 against ωB97M-V": {"on_each_member's_sign": {"agree": 2, "disagree": 0}, "on_each_pair's_order": {"agree": 1, "disagree": 0}, "mean_difference": -0.47, "mean_absolute_difference_as_percent_of_the_mean_size": 20.8, "mean_absolute_difference_in_changes_between_members_as_percent_of_their_mean_size": 48.2}, "B2GP-PLYP-D3(BJ) against ωB97M-V": {"on_each_member's_sign": {"agree": 2, "disagree": 0}, "on_each_pair's_order": {"agree": 1, "disagree": 0}, "mean_difference": -0.2, "mean_absolute_difference_as_percent_of_the_mean_size": 8.9, "mean_absolute_difference_in_changes_between_members_as_percent_of_their_mean_size": 19.3}, "CCSD(T) against ωB97M-V": {"on_each_member's_sign": {"agree": 2, "disagree": 0}, "on_each_pair's_order": {"agree": 1, "disagree": 0}, "mean_difference": -0.2, "mean_absolute_difference_as_percent_of_the_mean_size": 8.9, "mean_absolute_difference_in_changes_between_members_as_percent_of_their_mean_size": 9.6}}}, {"quantity": "the peak of the total cross section for ionisation by electrons, in Å²", "methods_and_checks": ["The binary-encounter-Bethe (BEB) model, on PySCF's Hartree–Fock orbitals with its threshold moved to DFT's ionisation energy, or on G₀W₀'s levels from ωB97X-D3(BJ). Both have core potentials beyond Ne. On 1 measured peak cross section of a transition metal's compound, BEB on Hartree–Fock's levels is off by 0.30 Å² (2.0%), but that is too few to judge."], "members": [{"member": "TiFCl2", "BEB on Hartree–Fock's levels": 9.8, "BEB on G₀W₀'s levels": 11.1}, {"member": "TiF2Cl2", "BEB on Hartree–Fock's levels": 10.0, "BEB on G₀W₀'s levels": 11.7}], "agreement": {"BEB on G₀W₀'s levels against BEB on Hartree–Fock's levels": {"on_each_member's_sign": {"agree": 2, "disagree": 0}, "on_each_pair's_order": {"agree": 1, "disagree": 0}, "mean_difference": 1.5, "mean_absolute_difference_as_percent_of_the_mean_size": 15.2, "mean_absolute_difference_in_changes_between_members_as_percent_of_their_mean_size": 200.0}}}, {"quantity": "the mean static electronic polarisability, in Å³", "methods_and_checks": ["ωB97M-V without its VV10 term, in PySCF, with all electrons in x2c-TZVPPall and diffuse functions. The polarisability is the electronic part alone, from the dipole in small static fields. The check that follows covers only the members that are marked as within it. On 16 measured polarisabilities (of hydrides, halides, three metallocenes and OsO4), ωB97M-V is off by a mean of 0.31 Å³ (3.6%), which passes the limit of 6% that was set beforehand, as do its trends."], "members": [{"member": "TiFCl2", "ωB97M-V": 9.08}, {"member": "TiF2Cl2", "ωB97M-V": 9.36}]}]}